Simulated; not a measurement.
{"formula": "FeNi8", "space_group": "I4/mmm", "property": "magnetic ground state among collinear orders", "method": {"name": "r²SCAN", "program": "dft", "known_error": "On metals of V to Ni other than oxides and halides in our tests, it told rightly whether a magnet has a net moment or is an antiferromagnet in 82 of 96, made strong magnets' net moments 14% too large on average, and gave moments to 13 of 22 that have no magnetic order. Its competing phases and elements may have used one too. Put on one zero, their energies agreed within 0.13 meV per atom in nine of ten, but about one magnetic run in fifty ended in another state."}, "notes": ["The moments are spins alone, and a site's is that within a sphere whose radius is about 0.4 of its atom's shortest bond.", "A label such as Ni1 counts that element's sites, in the structure's order.", "Moments that are too large can reverse the polarisation's sign, as they do in iron.", "In our tests r²SCAN made most magnetic metals' net moments too large, a few by over half. A weak moment can be several times too large, and even a large one may not be real."], "caution": "Some of these results are doubtful; see the notes after them.", "structure": {"cell": {"a": 7.401, "c": 3.489}, "sites": [["Fe", "2a", 0, 0, 0], ["Ni", "8h", 0.3339, 0.3339, 0], ["Ni", "8i", 0.3333, 0, 0]], "relaxed_in": "r²SCAN", "starting_structure": "a calculated one from the Alexandria database"}, "values": {"magnetic_order": "ferromagnetic", "kind_of_order_is_decided_in_this_method": true, "net_moment_μB_per_formula_unit": 8.62, "magnetisation_T": 1.05, "site_moments_μB": {"Fe": 3.11, "Ni1": 0.77, "Ni2": 0.77}, "spin_polarisation_at_fermi_level_percent": -58, "list_of_orders": [{"order": "parallel spins", "energy_meV_per_magnetic_atom": 0}, {"order": "spins opposed in none of the Fe–Fe pairs at 3.49 Å and 1/4 at 5.52 Å", "energy_meV_per_magnetic_atom": 28}, {"order": "spins opposed in none of the Fe–Fe pairs at 3.49 Å and half at 5.52 Å", "energy_meV_per_magnetic_atom": 58}, {"order": "spins opposed in half of the Fe–Fe pairs at 3.49 Å and 1/4 at 5.52 Å", "energy_meV_per_magnetic_atom": 60}, {"order": "spins opposed in all of the Fe–Fe pairs at 3.49 Å and half at 5.52 Å", "energy_meV_per_magnetic_atom": 106}]}, "ground_state": {"method": "r²SCAN", "program": "dft", "energy_above_hull_meV_per_atom": 0}, "notes_on_the_results": {"notes": ["By their coarse meshes of k-points, the list's energies can be several meV off.", "The polarisation is averaged over about 0.1 eV, and is negative since it favours the minority spin.", "This is the lowest state found from nine collinear starts. The list's distances and energies, per Fe or Ni atom, are from rougher runs with fewer k-points, on the structure relaxed from parallel spins. With the two compared states relaxed and with the full k-points, the best other state of short period lies 57 meV per Fe or Ni atom higher. An order that turns over less often, as with two layers up and two down, lies closer to parallel spins, at +28 meV per Fe or Ni atom in the rougher runs, but isn't counted as the best other state. The list leaves out further states, from +69 up."]}}